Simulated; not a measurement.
{"series": "Ions by the loss of NH3 from MCl(NH3), in the gas", "what_changes": "the central atom, M", "about": "These values are gathered from the members' own records, and the series may have further members that aren't given here. A pair of members is compared in the methods that have both. The methods disagree on it if two put it in opposite orders, each by more than any stated margin, and it's otherwise too close to tell if one is within that margin. Signs are counted likewise. A percentage is null where the mean size is within the margin. Agreement between methods doesn't show that they're right.", "quantities": [{"quantity": "the threshold at 0 K of dissociative ionisation, in eV", "methods_and_checks": ["A threshold is the least energy that an electron has to bring for the parts at rest, with no barrier or resonance calculated, and a negative one means that the step gives out energy. Single points in PySCF, in a triple-zeta basis with diffuse functions (quadruple zeta for CCSD(T)), on ωB97X-D3(BJ) structures, with a shared spin–orbit shift and, unless the value is vertical, zero-point energy. A member may never have been made. Each ion has the lowest form that any start reached. Other isomers weren't searched for, and may lie lower. The check that follows covers only the members that are marked as within it. On 16 measured thresholds of dissociative ionisation (of halomethanes, three hydrides and three carbonyls), ωB97M-V is off by a mean of 0.25 eV (2.1%), which passes the limit of 3% that was set beforehand, as do its trends."], "members": [{"member": "e⁻ + TiCl(NH3) → TiCl⁺ + NH3 + 2 e⁻", "note": "The doublet of TiCl(NH3) lies too close to its quartet to be sure of its spin.", "ωB97M-V": 7.94, "PBE0-D3(BJ)": 8.17, "r²SCAN-D4": 8.31, "B2GP-PLYP-D3(BJ)": 8.05, "CCSD(T)": 8.08}, {"member": "e⁻ + HfCl(NH3) → HfCl⁺ + NH3 + 2 e⁻", "note": "In ωB97M-V, HfCl⁺ is a mixture of spins (⟨S²⟩ is 0.39, against 0.00 for a pure singlet), and no energy is corrected for that.", "ωB97M-V": 8.05, "PBE0-D3(BJ)": 8.06, "r²SCAN-D4": 8.02, "B2GP-PLYP-D3(BJ)": 8.15, "CCSD(T)": 8.12}, {"member": "e⁻ + CuCl(NH3) → CuCl⁺ + NH3 + 2 e⁻", "ωB97M-V": 11.77, "PBE0-D3(BJ)": 11.73, "r²SCAN-D4": 11.79, "B2GP-PLYP-D3(BJ)": 11.98, "CCSD(T)": 12.05}, {"member": "e⁻ + AgCl(NH3) → AgCl⁺ + NH3 + 2 e⁻", "ωB97M-V": 11.05, "PBE0-D3(BJ)": 11.15, "r²SCAN-D4": 11.32, "B2GP-PLYP-D3(BJ)": 11.16, "CCSD(T)": 11.23}, {"member": "e⁻ + AuCl(NH3) → AuCl⁺ + NH3 + 2 e⁻", "ωB97M-V": 12.18, "PBE0-D3(BJ)": 12.26, "r²SCAN-D4": 12.36, "B2GP-PLYP-D3(BJ)": 12.42, "CCSD(T)": 12.39}, {"member": "e⁻ + BCl(NH3) → BCl⁺ + NH3 + 2 e⁻", "ωB97M-V": 10.15, "PBE0-D3(BJ)": 10.08, "r²SCAN-D4": 9.9, "B2GP-PLYP-D3(BJ)": 9.96, "CCSD(T)": 10.15}, {"member": "e⁻ + AlCl(NH3) → AlCl⁺ + NH3 + 2 e⁻", "ωB97M-V": 9.71, "PBE0-D3(BJ)": 9.64, "r²SCAN-D4": 9.48, "B2GP-PLYP-D3(BJ)": 9.56, "CCSD(T)": 9.68}, {"member": "e⁻ + GaCl(NH3) → GaCl⁺ + NH3 + 2 e⁻", "ωB97M-V": 10.3, "PBE0-D3(BJ)": 10.23, "r²SCAN-D4": 10.26, "B2GP-PLYP-D3(BJ)": 10.23, "CCSD(T)": 10.3}, {"member": "e⁻ + SiCl(NH3) → SiCl⁺ + NH3 + 2 e⁻", "ωB97M-V": 7.95, "PBE0-D3(BJ)": 8.4, "r²SCAN-D4": 8.44, "B2GP-PLYP-D3(BJ)": 8.11, "CCSD(T)": 8.12}], "agreement": {"margin": 0.05, "all methods": {"on_each_member's_sign": {"agree": 9, "disagree": 0}, "on_each_pair's_order": {"agree": 33, "disagree": 2, "too_close_to_tell": 1}}, "PBE0-D3(BJ) against ωB97M-V": {"on_each_member's_sign": {"agree": 9, "disagree": 0}, "on_each_pair's_order": {"agree": 33, "disagree": 2, "too_close_to_tell": 1}, "mean_difference": 0.0689, "mean_absolute_difference_as_percent_of_the_mean_size": 1.3, "mean_absolute_difference_in_changes_between_members_as_percent_of_their_mean_size": 9.8}, "r²SCAN-D4 against ωB97M-V": {"on_each_member's_sign": {"agree": 9, "disagree": 0}, "on_each_pair's_order": {"agree": 33, "disagree": 2, "too_close_to_tell": 1}, "mean_difference": 0.0867, "mean_absolute_difference_as_percent_of_the_mean_size": 2.1, "mean_absolute_difference_in_changes_between_members_as_percent_of_their_mean_size": 16.0}, "B2GP-PLYP-D3(BJ) against ωB97M-V": {"on_each_member's_sign": {"agree": 9, "disagree": 0}, "on_each_pair's_order": {"agree": 34, "disagree": 0, "too_close_to_tell": 2}, "mean_difference": 0.0578, "mean_absolute_difference_as_percent_of_the_mean_size": 1.5, "mean_absolute_difference_in_changes_between_members_as_percent_of_their_mean_size": 9.3}, "CCSD(T) against ωB97M-V": {"on_each_member's_sign": {"agree": 9, "disagree": 0}, "on_each_pair's_order": {"agree": 33, "disagree": 0, "too_close_to_tell": 3}, "mean_difference": 0.113, "mean_absolute_difference_as_percent_of_the_mean_size": 1.2, "mean_absolute_difference_in_changes_between_members_as_percent_of_their_mean_size": 6.7}}}, {"quantity": "the threshold at 0 K of dissociative attachment, with the electron on what remains, in eV", "methods_and_checks": ["A threshold is the least energy that an electron has to bring for the parts at rest, with no barrier or resonance calculated, and a negative one means that the step gives out energy. Single points in PySCF, in a triple-zeta basis with diffuse functions (quadruple zeta for CCSD(T)), on ωB97X-D3(BJ) structures, with a shared spin–orbit shift and, unless the value is vertical, zero-point energy. A member may never have been made. Each ion has the lowest form that any start reached. Other isomers weren't searched for, and may lie lower. Thresholds of attachment aren't checked against measurements."], "members": [{"member": "e⁻ + TiCl(NH3) → TiCl⁻ + NH3", "note": "The doublet of TiCl(NH3) lies too close to its quartet to be sure of its spin.", "ωB97M-V": -0.14, "PBE0-D3(BJ)": 0.13, "r²SCAN-D4": 0.25, "B2GP-PLYP-D3(BJ)": -0.04, "CCSD(T)": -0.21}, {"member": "e⁻ + HfCl(NH3) → HfCl⁻ + NH3", "ωB97M-V": 0.74, "PBE0-D3(BJ)": 0.64, "r²SCAN-D4": 0.59, "B2GP-PLYP-D3(BJ)": 0.82, "CCSD(T)": 0.67}, {"member": "e⁻ + CuCl(NH3) → CuCl⁻ + NH3", "ωB97M-V": 0.45, "PBE0-D3(BJ)": 0.39, "r²SCAN-D4": 0.4, "B2GP-PLYP-D3(BJ)": 0.53, "CCSD(T)": 0.59}, {"member": "e⁻ + AgCl(NH3) → AgCl⁻ + NH3", "ωB97M-V": -0.22, "PBE0-D3(BJ)": -0.29, "r²SCAN-D4": -0.3, "B2GP-PLYP-D3(BJ)": -0.22, "CCSD(T)": -0.24}, {"member": "e⁻ + AuCl(NH3) → AuCl⁻ + NH3", "ωB97M-V": -0.11, "PBE0-D3(BJ)": -0.13, "r²SCAN-D4": -0.19, "B2GP-PLYP-D3(BJ)": -0.1, "CCSD(T)": -0.15}, {"member": "e⁻ + BCl(NH3) → BCl⁻ + NH3", "ωB97M-V": 0.34, "PBE0-D3(BJ)": 0.26, "r²SCAN-D4": 0.15, "B2GP-PLYP-D3(BJ)": 0.29, "CCSD(T)": 0.28}, {"member": "e⁻ + AlCl(NH3) → AlCl⁻ + NH3", "ωB97M-V": 0.41, "PBE0-D3(BJ)": 0.23, "r²SCAN-D4": 0.19, "B2GP-PLYP-D3(BJ)": 0.34, "CCSD(T)": 0.29}, {"member": "e⁻ + GaCl(NH3) → GaCl⁻ + NH3", "ωB97M-V": 0.22, "PBE0-D3(BJ)": 0.15, "r²SCAN-D4": 0.1, "B2GP-PLYP-D3(BJ)": 0.22, "CCSD(T)": 0.18}, {"member": "e⁻ + SiCl(NH3) → SiCl⁻ + NH3", "ωB97M-V": -0.28, "PBE0-D3(BJ)": -0.34, "r²SCAN-D4": -0.41, "B2GP-PLYP-D3(BJ)": -0.32, "CCSD(T)": -0.41}], "agreement": {"margin": 0.05, "all methods": {"on_each_member's_sign": {"agree": 8, "disagree": 1}, "on_each_pair's_order": {"agree": 27, "disagree": 4, "too_close_to_tell": 5}}, "PBE0-D3(BJ) against ωB97M-V": {"on_each_member's_sign": {"agree": 8, "disagree": 1}, "on_each_pair's_order": {"agree": 31, "disagree": 0, "too_close_to_tell": 5}, "mean_difference": -0.0411, "mean_absolute_difference_as_percent_of_the_mean_size": 31.3, "mean_absolute_difference_in_changes_between_members_as_percent_of_their_mean_size": 27.4}, "r²SCAN-D4 against ωB97M-V": {"on_each_member's_sign": {"agree": 8, "disagree": 1}, "on_each_pair's_order": {"agree": 29, "disagree": 3, "too_close_to_tell": 4}, "mean_difference": -0.07, "mean_absolute_difference_as_percent_of_the_mean_size": 48.5, "mean_absolute_difference_in_changes_between_members_as_percent_of_their_mean_size": 39.9}, "B2GP-PLYP-D3(BJ) against ωB97M-V": {"on_each_member's_sign": {"agree": 8, "disagree": 0, "too_close_to_tell": 1}, "on_each_pair's_order": {"agree": 33, "disagree": 0, "too_close_to_tell": 3}, "mean_difference": 0.0122, "mean_absolute_difference_as_percent_of_the_mean_size": 14.8, "mean_absolute_difference_in_changes_between_members_as_percent_of_their_mean_size": 17.3}, "CCSD(T) against ωB97M-V": {"on_each_member's_sign": {"agree": 9, "disagree": 0}, "on_each_pair's_order": {"agree": 32, "disagree": 0, "too_close_to_tell": 4}, "mean_difference": -0.0456, "mean_absolute_difference_as_percent_of_the_mean_size": 23.7, "mean_absolute_difference_in_changes_between_members_as_percent_of_their_mean_size": 19.2}}}]}